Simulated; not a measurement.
{"formula": "MgMn2V4O12", "space_group": "C2", "property": "electric field gradients and quadrupole couplings", "method": {"name": "r²SCAN+U (U = 1.7 eV on Mn and 1 eV on V)", "program": "dft", "known_error": "In our tests on 74 crystals, none a known magnet or with a U, 83 quadrupole couplings lay typically 10% from the measured ones, but small ones can be far off, and in four salts with nearly degenerate d orbitals Fe's Mössbauer splittings were mostly 1.6 to 3 times too large."}, "notes": ["The gradients are for atoms at rest. Vzz is the tensor's principal value of largest size. A coupling is the size of eQVzz/h, for the isotope's tabulated quadrupole moment Q (Stone, IAEA, INDC(NDS)-0833, 2021). A site's number counts its element's sites in the structure's order.", "The gradients are those of the magnetic state, whose order, uneven filling of the orbitals or slight distortion can give a site a gradient or an asymmetry that the structure's symmetry forbids. Where it makes a site's atoms differ, the largest is given. An NQR line leaves out the hyperfine field of that order, which would split it.", "The remaining notes are on the crystal's structure and ground state.", "In our tests on oxides, the gap in r²SCAN with a U missed measured ones by 0.5 eV on average, and was about as often too wide as too narrow.", "r²SCAN+U can choose the wrong magnetic order, or give one to a crystal that really has none."], "caution": "Some of these results are doubtful; see the notes after them.", "structure": {"cell": {"a": 10.759, "b": 8.959, "c": 5.654, "beta": 113.76}, "sites": [["Mg", "2a", 0, -0.0051, 0], ["Mn", "2a", 0, 0.3547, 0], ["Mn", "2b", 0, 0.179, 0.5], ["V", "4c", 0.2055, 0.8512, 0.4476], ["V", "4c", 0.21, 0.6588, 0.9543], ["O", "4c", 0.1079, 0.1617, 0.9134], ["O", "4c", 0.1224, 0.3488, 0.4191], ["O", "4c", 0.126, 0.0193, 0.4134], ["O", "4c", 0.1419, 0.4978, 0.9803], ["O", "4c", 0.1425, 0.8057, 0.1144], ["O", "4c", 0.1491, 0.7348, 0.6238]], "relaxed_in": "r²SCAN+U (U = 1.7 eV on Mn and 1 eV on V)", "starting_structure": "a calculated one from the Materials Project"}, "values": {"sites": {"Mg": {"Vzz_1e21_V_per_m2": -0.7, "asymmetry": 0.39, "isotope": "25Mg", "quadrupole_coupling_size_MHz": 3.36, "highest_NQR_line_MHz": 0.981}, "Mn1": {"Vzz_1e21_V_per_m2": 2.34, "asymmetry": 0.68, "isotope": "55Mn", "quadrupole_coupling_size_MHz": 18.7, "highest_NQR_line_MHz": 5.21}, "Mn2": {"Vzz_1e21_V_per_m2": -2.07, "asymmetry": 0.12, "isotope": "55Mn", "quadrupole_coupling_size_MHz": 16.5, "highest_NQR_line_MHz": 4.94}, "V1": {"Vzz_1e21_V_per_m2": 5.71, "asymmetry": 0.56, "Vzz_axis": "at 71° to its shortest bond (to O)", "isotope": "51V", "quadrupole_coupling_size_MHz": 7.18, "highest_NQR_line_MHz": 1.49}, "V2": {"Vzz_1e21_V_per_m2": -5.31, "asymmetry": 0.77, "Vzz_axis": "at 58° to its shortest bond (to O)", "isotope": "51V", "quadrupole_coupling_size_MHz": 6.68, "highest_NQR_line_MHz": 1.34}, "O1": {"Vzz_1e21_V_per_m2": -2.18, "asymmetry": 0.17, "isotope": "17O", "quadrupole_coupling_size_MHz": 1.35, "highest_NQR_line_MHz": 0.402}, "O2": {"Vzz_1e21_V_per_m2": -3.15, "asymmetry": 0.55, "isotope": "17O", "quadrupole_coupling_size_MHz": 1.95, "highest_NQR_line_MHz": 0.556}, "O3": {"Vzz_1e21_V_per_m2": -2.7, "asymmetry": 0.92, "isotope": "17O", "quadrupole_coupling_size_MHz": 1.67, "highest_NQR_line_MHz": 0.447}, "O4": {"Vzz_1e21_V_per_m2": -2.52, "asymmetry": 0.57, "isotope": "17O", "quadrupole_coupling_size_MHz": 1.56, "highest_NQR_line_MHz": 0.444}, "O5": {"Vzz_1e21_V_per_m2": 3.42, "asymmetry": 0.93, "isotope": "17O", "quadrupole_coupling_size_MHz": 2.12, "highest_NQR_line_MHz": 0.566}, "O6": {"Vzz_1e21_V_per_m2": 3.21, "asymmetry": 0.53, "isotope": "17O", "quadrupole_coupling_size_MHz": 1.99, "highest_NQR_line_MHz": 0.569}}}, "ground_state": {"method": "r²SCAN+U", "program": "dft", "energy_above_hull_meV_per_atom": 87, "magnetic_order": "antiferromagnetic"}, "notes_on_the_results": {"notes": ["By Löwdin's projections, V1's d orbitals hold 3.25 electrons, and dxy + dx²−y² − (dxz + dyz)/2 − dz² is +0.11, with z along the axis of Vzz; V2's d orbitals hold 3.24 electrons, and dxy + dx²−y² − (dxz + dyz)/2 − dz² is −0.24, with z along the axis of Vzz. These counts move charge from anions to cations, so they compare only between sites with like neighbours, and to about 0.03 electron. A positive imbalance makes Vzz more positive, but uneven p orbitals, which aren't counted, often outweigh it.", "Where the asymmetry is near 1, Vzz's sign and axis say little.", "The remaining notes are on the crystal's structure and ground state.", "The electrons with a U may settle in several states, and this is the lowest that a search found in this cell."]}, "run_times": {"this_property": ["r²SCAN+U single point with electric field gradients (38 atoms, 84 k-points, spin-polarised): 2.7 min on 16 vCPUs (AMD EPYC).", "r²SCAN+U single point (38 atoms, 84 k-points, spin-polarised): 3.7 min on 16 vCPUs (AMD EPYC).", "Together these used 1.7 vCPU-hours."]}}